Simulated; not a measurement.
{"formula": "C15H13NO5", "space_group": "P1", "property": "Bader charges", "method": {"name": "r²SCAN+rVV10, with Bader's analysis of the density", "program": "our DFT code", "known_error": "In our tests on over 100 crystals, our DFT code's and VASP's mean charges of an element differed by 0.01 e in the median, and by about 0.3 e at most, in perchlorates, where our DFT code's match a calculation with all the electrons."}, "notes": ["Sites are numbered by element in the order of the structure's list, and are given only where an element's atoms differ by 0.05 e or more.", "A Bader charge is not an oxidation state: in a salt it's usually smaller, and in an alloy it also counts how the atoms share the space.", "Our own script averages the atoms' charges, and gives any maximum of the density on a bond between two like atoms of a non-metal or metalloid to those atoms.", "The remaining notes are on the crystal's structure and ground state.", "In a crystal of molecules, the gap in r²SCAN+rVV10 was typically 35 to 45% narrower than by G₀W₀ in our tests."], "values": {"mean_charges_e": {"C": 0.18, "H": 0.12, "O": -0.91, "N": 0.37}, "charges_of_unlike_sites_e": {"C1": 0.01, "C2": -0.01, "C3": 0.39, "C4": -0.02, "C5": 0.48, "C6": -0.01, "C7": -0.03, "C8": -0.02, "C9": -0.04, "C10": 0.02, "C11": 0.0, "C12": 0.41, "C13": 0.21, "C14": -0.01, "C15": 0.53, "C16": -0.01, "C17": 0.04, "C18": 0.0, "C19": 0.01, "C20": 1.64, "C21": 0.0, "C22": -0.04, "C23": -0.01, "C24": -0.04, "C25": 0.0, "C26": 0.04, "C27": 0.0, "C28": 0.21, "C29": -0.02, "C30": 1.62, "H1": 0.11, "H2": 0.13, "H3": 0.06, "H4": 0.08, "H5": 0.08, "H6": 0.07, "H7": 0.08, "H8": 0.09, "H9": 0.02, "H10": 0.12, "H11": 0.03, "H12": 0.11, "H13": 0.03, "H14": 0.1, "H15": 0.02, "H16": 0.06, "H17": 0.62, "H18": 0.09, "H19": 0.08, "H20": 0.06, "H21": 0.08, "H22": 0.07, "H23": 0.12, "H24": 0.05, "H25": 0.62, "H26": 0.05, "O1": -0.48, "O2": -0.46, "O3": -1.18, "O4": -0.51, "O5": -1.16, "O6": -1.22, "O7": -0.49, "O8": -1.17, "O9": -1.25, "O10": -1.18}, "mean_basin_volumes_Å3": {"C": 9.6, "H": 6.0, "O": 15.7, "N": 7.1}}, "structure": {"cell": {"a": 6.833, "b": 7.514, "c": 12.147, "alpha": 94.23, "beta": 97.02, "gamma": 93.05}, "sites": [["C", "1a", 0, 0, 0], ["C", "1a", -0.0014, 0.8982, 0.09], ["C", "1a", 0.0109, 0.3228, 0.2325], ["C", "1a", 0.0516, 0.092, 0.3996], ["C", "1a", 0.0752, 0.9737, 0.4944], ["C", "1a", 0.1977, 0.2736, 0.2707], ["C", "1a", 0.2169, 0.1565, 0.3545], ["C", "1a", 0.2782, 0.3852, 0.6157], ["C", "1a", 0.2902, 0.5218, 0.5454], ["C", "1a", 0.4024, 0.6725, 0.8603], ["C", "1a", 0.4214, 0.822, 0.8017], ["C", "1a", 0.4362, 0.2779, 0.6326], ["C", "1a", 0.436, 0.6909, 0.9759], ["C", "1a", 0.4583, 0.5505, 0.4928], ["C", "1a", 0.4718, 0.6997, 0.4177], ["C", "1a", 0.4737, 0.9877, 0.8606], ["C", "1a", 0.482, 0.8557, 0.038], ["C", "1a", 0.5008, 0.0033, 0.9763], ["C", "1a", 0.5023, 0.8822, 0.1621], ["C", "1a", 0.5071, 0.1516, 0.8029], ["C", "1a", 0.6053, 0.3032, 0.5821], ["C", "1a", 0.6151, 0.4408, 0.5123], ["C", "1a", 0.8434, 0.2587, 0.2741], ["C", "1a", 0.8649, 0.1426, 0.3579], ["C", "1a", 0.8841, 0.6338, 0.7574], ["C", "1a", 0.9213, 0.7303, 0.8707], ["C", "1a", 0.9274, 0.631, 0.9636], ["C", "1a", 0.9586, 0.9157, 0.8931], ["C", "1a", 0.9638, 0.7129, 0.0714], ["C", "1a", 0.9723, 0.6081, 0.17], ["H", "1a", 0.0272, 0.9592, 0.1743], ["H", "1a", 0.0305, 0.1435, 0.0104], ["H", "1a", 0.0443, 0.0462, 0.5711], ["H", "1a", 0.1481, 0.3589, 0.6564], ["H", "1a", 0.1662, 0.6051, 0.5298], ["H", "1a", 0.2276, 0.9345, 0.5083], ["H", "1a", 0.3242, 0.3262, 0.2346], ["H", "1a", 0.3615, 0.1156, 0.3865], ["H", "1a", 0.3251, 0.7202, 0.3752], ["H", "1a", 0.3679, 0.5407, 0.8182], ["H", "1a", 0.3914, 0.8007, 0.1964], ["H", "1a", 0.4022, 0.8101, 0.7115], ["H", "1a", 0.4849, 0.0222, 0.187], ["H", "1a", 0.5351, 0.135, 0.0193], ["H", "1a", 0.567, 0.6641, 0.354], ["H", "1a", 0.6465, 0.8464, 0.2002], ["H", "1a", 0.6852, 0.8577, 0.496], ["H", "1a", 0.7249, 0.2157, 0.5978], ["H", "1a", 0.7003, 0.3012, 0.2413], ["H", "1a", 0.7465, 0.4628, 0.4718], ["H", "1a", 0.7352, 0.0903, 0.3913], ["H", "1a", 0.7342, 0.6501, 0.7184], ["H", "1a", 0.9024, 0.4871, 0.9503], ["H", "1a", 0.9009, 0.4916, 0.7643], ["H", "1a", 0.9465, 0.7625, 0.4051], ["H", "1a", 0.9826, 0.6848, 0.701], ["O", "1a", 0.0527, 0.1746, 0.8167], ["O", "1a", 0.3053, 0.4049, 0.9884], ["O", "1a", 0.416, 0.1337, 0.6974], ["O", "1a", 0.5309, 0.5168, 0.1199], ["O", "1a", 0.5425, 0.8654, 0.478], ["O", "1a", 0.604, 0.2842, 0.8448], ["O", "1a", 0.8428, 0.9846, 0.7158], ["O", "1a", 0.9387, 0.8196, 0.4787], ["O", "1a", 0.97, 0.6723, 0.2644], ["O", "1a", 0.991, 0.4332, 0.1441], ["N", "1a", 0.4219, 0.5259, 0.0319], ["N", "1a", 0.9522, 0.033, 0.8019]], "relaxed_in": "r²SCAN+rVV10", "starting_structure": "a measured one from the Crystallography Open Database"}, "ground_state": {"method": "r²SCAN+rVV10", "program": "our DFT code", "energy_above_hull_meV_per_atom": 308, "magnetic_order": "none"}, "notes_on_the_results": {"notes": ["The remaining notes are on the crystal's structure and ground state.", "Its volume ends 5% smaller than in the measured structure from which it began. The calculation leaves out thermal and zero-point expansion."]}, "run_times": {"this_property": ["Our DFT code, r²SCAN+rVV10 single point with Bader charges (68 atoms, 72 k-points): 66 s on 16 vCPUs (AMD EPYC)."]}}